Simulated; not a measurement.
{"title": "GeH₃CH₃(g) → GeH₂CH₃* + H*, at the two atoms of one dimer (bare Ge and bare Ge) on Ge(001)-2×1", "sort": "dissociative adsorption", "process": "epitaxy on Ge from the vapour, or its doping, pretreatment or contamination", "equation": "GeH₃CH₃(g) → GeH₂CH₃* + H*", "surface": "Ge(001)-2×1: rows of dimers, eight to a cell. It is clean. The site is the two atoms of one dimer (Ge and Ge), which are bare. In the equation, * marks a group on the surface.", "molecules": ["methylgermane"], "series": [{"series": "dissociative adsorption, as the reaction changes (crystal: Ge; face: (001)-2×1; cover of the other sites: none; at the two atoms of one dimer (bare Ge and bare Ge))", "what_changes": "the reaction", "here": "GeH₃CH₃(g) → GeH₂CH₃* + H*"}, {"series": "dissociative adsorption, as the crystal changes (reaction: GeH₃CH₃(g) → GeH₂CH₃* + H*; face: (001)-2×1; cover of the other sites: none; site: the two atoms of one dimer)", "what_changes": "the crystal", "here": "Ge, at the two atoms of one dimer (bare Ge and bare Ge)"}, {"series": "dissociative adsorption, as the face changes (reaction: GeH₃CH₃(g) → GeH₂CH₃* + H*; crystal: Ge; cover of the other sites: none)", "what_changes": "the face", "here": "(001)-2×1, at the two atoms of one dimer (bare Ge and bare Ge)"}, {"series": "dissociative adsorption, as the cover of the other sites changes (reaction: GeH₃CH₃(g) → GeH₂CH₃* + H*; crystal: Ge; face: (001)-2×1; at the two atoms of one dimer (bare Ge and bare Ge))", "what_changes": "the cover of the other sites", "here": "none"}, {"series": "dissociative adsorption, as the site changes (reaction: GeH₃CH₃(g) → GeH₂CH₃* + H*; crystal: Ge; face: (001)-2×1; cover of the other sites: none)", "what_changes": "the site", "here": "at the two atoms of one dimer (bare Ge and bare Ge)"}], "method": {"slab": "The slab has 7 atomic layers, and was built at the bulk's r²SCAN+rVV10 lattice constants. Its lowest two layers are held, as is the underside's ending of H. The top's reconstruction and cover were chosen, and weren't tested against others. For this record DFT relaxed all but the 64 held atoms of the slab's 144 (Ge₁₁₂H₃₂), in a periodic cell of 16.00 by 16.00 Å at 90° (2.56 nm²) that is 27.5 Å high.", "dft": "Plane-wave PAW DFT in our DFT code, with a cutoff of 510 eV (around which the plane waves fade out), the single k-point (0.25, 0.25), Gaussian smearing of 0.02 eV and a dipole correction. Each gas is one molecule in a box, at the same cutoff. Structures were converged on r²SCAN+rVV10's own forces, to 0.03 eV/Å unless a doubt says otherwise, by our optimiser, in which a learned potential only chooses the next point. Each energy is then a single point with a search for lower electronic states, magnetic ones included. The values in HSE06-D3(BJ), rev-vdW-DF2 and RPBE are such single points on r²SCAN+rVV10's structures, and not those methods' own minima or saddles. RPBE has no dispersion term, so can put a state that dispersion binds, as it does a large adsorbed molecule, far too high.", "search": "Paths were searched with the potential PET-MAD (PET-MAD-S 1.6, learned from r²SCAN without spin), with D3(BJ) added. From 2 choices of reacting atoms it relaxed 256 poses with the bonds half made, tried to climb from 47 of them to saddles, and drove the bonds from 36 other starts, and found 6 paths, repeats included. Some of those tries were on this slab with its other bare atoms of group IV capped by H, since the potential can let them catch the fragments. A saddle from there was only a first guess on the bare slab. 3 of the lowest paths were then tried in DFT. The record gives one that runs downhill from the gas if there is one, and otherwise the lowest, preferring those without side reactions. Each saddle has a negative curvature in DFT, and was followed down on both sides. A lower path, or another reaction altogether, may exist. Any barrier between the gas and the path's start wasn't searched for in DFT.", "zero_point_terms": "They are harmonic, from the vibrations of 14 atoms at and around the reacting bonds, with all the others held. Each is for r²SCAN+rVV10's own states, and needn't suit a method whose value is between others.", "warnings": "The optimiser's points go through the program's interface for dynamics, which can warn of a trajectory's energy whenever the search jumps to an unrelated structure. A real change of electronic state at a given structure shows against its single point, and is then listed as a doubt."}, "known_errors": ["This sort of step missed our check against measurements. Against 3 measured activation energies of hydrides' and HCl's sticking on Si(001) and Ge(001), with zero-point terms added and the lowest of our mechanisms for each, r²SCAN+rVV10 was off by 0.33 eV on average (98% of their mean size), and too low in each. On the same structures the error was 0.26 eV (77%) in HSE06-D3(BJ), 0.21 eV (62%) in rev-vdW-DF2, 0.19 eV (57%) in RPBE. An apparent activation energy of sticking is only a rough measure of the saddle's energy from the gas.", "In 94 random steps of this kind, a second search with two to four times the tries found a path more than 0.1 eV lower, or one with no barrier, in 6, where barriers averaged 1.0 eV. Six slower ones hadn't ended, and neither search can find a mechanism that wasn't among its routes.", "On our structures, mostly of non-metals, VASP's single points repeated 133 of r²SCAN+rVV10's barriers to 0.008 eV on average (1% of their mean size), and 159 reaction energies to 0.012 eV (1%). A finer k-mesh moved such values by under 0.01 eV on average (under 1%), and by 0.17 eV at most.", "Energies are electronic ones, extrapolated to no smearing, with no zero-point, thermal or entropy terms and no spin–orbit coupling. They hold for this slab and coverage, and the slab's size wasn't varied for this case."], "reacting_bonds": {"site_and_mechanism": "GeH₂CH₃ goes to a surface Ge atom and H to the other", "bonds_to_form": ["Ge145–Ge12", "H150–Ge11"], "bonds_to_break": ["Ge145–H150"]}, "outcome": "One saddle was found on the path.", "values": [{"quantity": "barrier", "definition": "The energy of the saddle less that of the adsorbed complex. The path itself starts 0.07 eV above the latter, and no barrier between those two was calculated.", "eV": {"r²SCAN+rVV10": 0.64, "HSE06-D3(BJ)": 0.72, "rev-vdW-DF2": 0.69, "RPBE": 0.56}, "agreement": "The slab's 3 methods with dispersion span 0.08 eV, or 12% of r²SCAN+rVV10's value.", "zero_point_term_to_add_eV": {"r²SCAN+rVV10": -0.05}}, {"quantity": "saddle's energy from the gas", "definition": "The energy of the saddle less that of the reactants apart. It's negative where the saddle lies below the gas's level.", "eV": {"r²SCAN+rVV10": 0.07, "HSE06-D3(BJ)": 0.05, "rev-vdW-DF2": 0.24, "RPBE": 0.72}, "agreement": "The slab's 3 methods with dispersion agree on the sign, and span 0.19 eV. RPBE, without dispersion, has the same sign as r²SCAN+rVV10.", "zero_point_term_to_add_eV": {"r²SCAN+rVV10": -0.03}}, {"quantity": "reverse barrier", "definition": "The energy of the saddle less that of the path's end.", "eV": {"r²SCAN+rVV10": 1.83, "HSE06-D3(BJ)": 1.88, "rev-vdW-DF2": 1.62, "RPBE": 1.65}, "agreement": "The slab's 3 methods with dispersion span 0.26 eV, or 14% of r²SCAN+rVV10's value.", "zero_point_term_to_add_eV": {"r²SCAN+rVV10": -0.06}}, {"quantity": "largest rise", "definition": "Each method's own largest rise from one state to a later one, between the reactants and the products, among the states that it calculated. In r²SCAN+rVV10 it's from the adsorbed complex to the saddle.", "eV": {"r²SCAN+rVV10": 0.64, "HSE06-D3(BJ)": 0.72, "rev-vdW-DF2": 0.69, "RPBE": 0.72}, "agreement": "The slab's 3 methods with dispersion span 0.08 eV, or 12% of r²SCAN+rVV10's value.", "zero_point_term_to_add_eV": {"r²SCAN+rVV10": -0.05}}, {"quantity": "adsorption energy", "definition": "The energy of the adsorbed complex less that of the reactants apart. It's negative where the gas binds, before it reacts. Only places near the reacting sites were searched.", "eV": {"r²SCAN+rVV10": -0.57, "HSE06-D3(BJ)": -0.67, "rev-vdW-DF2": -0.45, "RPBE": 0.16}, "agreement": "The slab's 3 methods with dispersion agree on the sign, and span 0.22 eV, or 39% of r²SCAN+rVV10's value. RPBE, without dispersion, has the opposite sign to r²SCAN+rVV10.", "zero_point_term_to_add_eV": {"r²SCAN+rVV10": 0.01}}, {"quantity": "reaction energy", "definition": "The energy of the path's end less that of the reactants apart. It's negative where the step releases energy. The product is the minimum in which this path ends, and may not be the lowest.", "eV": {"r²SCAN+rVV10": -1.76, "HSE06-D3(BJ)": -1.83, "rev-vdW-DF2": -1.38, "RPBE": -0.93}, "agreement": "The slab's 3 methods with dispersion agree on the sign, and span 0.45 eV, or 26% of r²SCAN+rVV10's value. RPBE, without dispersion, has the same sign as r²SCAN+rVV10.", "zero_point_term_to_add_eV": {"r²SCAN+rVV10": 0.02}}], "rate_constants": {"about": "log₁₀ of rates in s⁻¹ over one saddle at one site, by harmonic transition-state theory. Each takes its method's energies, and r²SCAN+rVV10's quantum vibrations of the atoms that the zero-point terms cover, with those under 50 cm⁻¹ raised to that. The spread is that of the methods with dispersion. It isn't the whole error, since tunnelling, other paths, anharmonic motion and the other atoms' entropy are left out. None is given where a barrier is too low for the theory, or from a molecule that the method binds by under 3kT. They haven't been checked against measurements, and aren't rates of growth or etching.", "tables": [{"of": "From the gas over the saddle. It's for a free site and an ideal gas at 1 Torr, and holds while adsorbed molecules mostly desorb again. None is given where they would mostly fill the site.", "rates": [{"celsius": 300, "log10_per_second": {"r²SCAN+rVV10": 0.8, "HSE06-D3(BJ)": 0.9, "rev-vdW-DF2": -0.8, "RPBE": -5.0}, "spread_in_decades": 1.7}, {"celsius": 400, "log10_per_second": {"r²SCAN+rVV10": 0.9, "HSE06-D3(BJ)": 1.1, "rev-vdW-DF2": -0.4, "RPBE": -4.0}, "spread_in_decades": 1.5}, {"celsius": 500, "log10_per_second": {"r²SCAN+rVV10": 1.1, "HSE06-D3(BJ)": 1.2, "rev-vdW-DF2": -0.1, "RPBE": -3.2}, "spread_in_decades": 1.3}]}, {"of": "From the adsorbed complex over the saddle. The molecule can desorb instead, so this doesn't rank gases by how readily they react.", "rates": [{"celsius": 300, "log10_per_second": {"r²SCAN+rVV10": 7.1, "HSE06-D3(BJ)": 6.3, "rev-vdW-DF2": 6.6, "RPBE": null}, "spread_in_decades": 0.8}, {"celsius": 400, "log10_per_second": {"r²SCAN+rVV10": 7.9, "HSE06-D3(BJ)": 7.2, "rev-vdW-DF2": 7.5, "RPBE": null}, "spread_in_decades": 0.7}, {"celsius": 500, "log10_per_second": {"r²SCAN+rVV10": 8.5, "HSE06-D3(BJ)": 7.9, "rev-vdW-DF2": 8.1, "RPBE": null}, "spread_in_decades": 0.6}]}, {"of": "Backwards from the path's end over the saddle.", "rates": [{"celsius": 300, "log10_per_second": {"r²SCAN+rVV10": -2.8, "HSE06-D3(BJ)": -3.3, "rev-vdW-DF2": -1.0, "RPBE": -1.3}, "spread_in_decades": 2.3}, {"celsius": 400, "log10_per_second": {"r²SCAN+rVV10": -0.5, "HSE06-D3(BJ)": -0.9, "rev-vdW-DF2": 1.1, "RPBE": 0.9}, "spread_in_decades": 2.0}, {"celsius": 500, "log10_per_second": {"r²SCAN+rVV10": 1.3, "HSE06-D3(BJ)": 0.9, "rev-vdW-DF2": 2.6, "RPBE": 2.4}, "spread_in_decades": 1.7}]}]}, "states": {"about": "All of these are r²SCAN+rVV10's, unless a key names another method. An atom's number is its place in the cell, and a bonded neighbour is any atom within about 1.3 times the sum of the covalent radii, which at a saddle can be a mere contact. Energies count from the surface before the step, with any arriving gas far away. An imaginary wavenumber is from DFT's curvature along a direction that the optimiser's model gave, so its size is a lower limit. Stiff vibrations are the harmonic ones above 1300 cm⁻¹, of the atoms around the reacting bonds alone. Bader's charges are left out where their basins were doubtful, and on a slab with covalent bonds between like atoms, where their signs can mislead. Löwdin's are on another scale, and are too positive by the electrons that their orbitals miss, as their mean shows. A slab's gap and edges are those of the whole thin slab at its k-points, surface states and underside included, so they aren't the material's own. Those points omit Γ, so they can overstate even the slab's gap, and serve only to compare states. Where a molecule has no bound empty level, its LUMO is a state of its box. The dipole is the whole cell's, and is positive where its positive end is on top.", "in_order": [{"state": "the surface before the step", "is": "a minimum", "bonded_neighbours_Å": {"Ge11": "Ge27 2.44, Ge23 2.44, Ge12 2.53", "Ge12": "Ge24 2.53, Ge28 2.53, Ge11 2.53"}, "loewdin_charges_e": {"Ge11": 0.2, "Ge12": -0.09, "mean of all atoms": 0.03}, "gap_eV": {"r²SCAN+rVV10": 0.72, "HSE06-D3(BJ)": 1.07}, "band_edges_from_the_vacuum_eV": {"r²SCAN+rVV10": {"highest_filled": -5.14, "lowest_empty": -4.41}, "HSE06-D3(BJ)": {"highest_filled": -5.23, "lowest_empty": -4.15}}, "dipole_e_Å": -0.1}, {"state": "the arriving gas", "is": "a molecule of GeCH₆", "lengths_Å": {"Ge145–H150": 1.53}, "stiff_vibrations_per_cm": [1464, 1466, 2139, 2143, 2143, 3051, 3137, 3138], "bonded_neighbours_Å": {"Ge145": "H151 1.53, H152 1.53, H150 1.53, C146 1.94", "H150": "Ge145 1.53"}, "loewdin_charges_e": {"Ge145": 0.56, "H150": -0.06, "mean of all atoms": 0.04}, "homo_lumo_gap_eV": {"r²SCAN+rVV10": 7.77, "HSE06-D3(BJ)": 7.98}}, {"state": "the adsorbed complex", "is": "a minimum off the path, the lowest that was found with the gas whole, which may lie at another site", "energy_eV": -0.57, "lengths_Å": {"Ge145–H150": 1.52, "H151–Ge11": 1.88, "Ge145–Ge11": 3.25}, "stiff_vibrations_per_cm": [1442, 1443, 1761, 2146, 2170, 3042, 3124, 3140], "bonded_neighbours_Å": {"Ge11": "H151 1.88, Ge27 2.46, Ge23 2.46, Ge12 2.57", "Ge145": "H152 1.52, H150 1.52, H151 1.60, C146 1.93", "H150": "Ge145 1.52", "H151": "Ge145 1.60, Ge11 1.88"}, "loewdin_charges_e": {"Ge11": 0.17, "Ge145": 0.66, "H150": -0.03, "H151": -0.07, "mean of all atoms": 0.03}, "gap_eV": {"r²SCAN+rVV10": 0.73, "HSE06-D3(BJ)": 1.08}, "dipole_e_Å": 0.25, "other_bonds_since_the_reactants": "Ge11–H151 formed"}, {"state": "the path's start", "is": "a minimum", "energy_eV": -0.5, "lengths_Å": {"Ge145–Ge12": 3.94, "H150–Ge11": 1.89, "Ge145–H150": 1.6}}, {"state": "the saddle", "is": "a saddle", "energy_eV": 0.07, "lengths_Å": {"Ge145–Ge12": 2.89, "H150–Ge11": 1.66, "Ge145–H150": 1.88}, "angles_deg": {"H150–Ge145–Ge12": 73, "Ge145–H150–Ge11": 128}, "imaginary_wavenumber_per_cm": 252, "stiff_vibrations_per_cm": [1440, 1459, 1571, 2052, 2105, 3032, 3119, 3150], "bonded_neighbours_Å": {"Ge11": "H150 1.66, Ge27 2.46, Ge23 2.46, Ge12 2.52", "Ge12": "Ge28 2.49, Ge24 2.50, Ge11 2.52, Ge145 2.89", "Ge145": "H152 1.53, H151 1.54, H150 1.88, C146 1.94, Ge12 2.89", "H150": "Ge11 1.66, Ge145 1.88"}, "loewdin_charges_e": {"Ge11": 0.12, "Ge12": -0.14, "Ge145": 0.63, "H150": -0.05, "mean of all atoms": 0.03}, "gap_eV": {"r²SCAN+rVV10": 0.77, "HSE06-D3(BJ)": 1.12}, "dipole_e_Å": 0.24}, {"state": "the path's end", "is": "a minimum", "energy_eV": -1.76, "lengths_Å": {"Ge145–Ge12": 2.42, "H150–Ge11": 1.54, "Ge145–H150": 4.0}, "stiff_vibrations_per_cm": [1454, 1458, 2034, 2092, 2112, 3041, 3117, 3128], "bonded_neighbours_Å": {"Ge11": "H150 1.54, Ge23 2.46, Ge27 2.46, Ge12 2.50", "Ge12": "Ge145 2.42, Ge28 2.46, Ge24 2.46, Ge11 2.50", "Ge145": "H151 1.53, H152 1.53, C146 1.95, Ge12 2.42", "H150": "Ge11 1.54"}, "loewdin_charges_e": {"Ge11": 0.08, "Ge12": 0.01, "Ge145": 0.47, "H150": -0.02, "mean of all atoms": 0.03}, "gap_eV": {"r²SCAN+rVV10": 0.75, "HSE06-D3(BJ)": 1.1}, "dipole_e_Å": 0.05}]}, "structures": {"about": "Positions in Å of the reacting groups and the atoms that hold them, with the vacuum along +z. The slab is periodic in its plane, so two bonded atoms may be printed a cell apart. The minima and saddles are r²SCAN+rVV10's.", "the path's start": "Ge11 8.92 8.00 15.02; Ge12 11.38 8.01 15.75; Ge23 8.10 5.86 14.10; Ge24 11.90 6.14 14.13; Ge27 8.10 10.13 14.10; Ge28 11.90 9.87 14.12; Ge145 8.30 8.21 18.20; C146 9.21 6.63 18.85; H147 9.41 6.75 19.91; H148 8.58 5.75 18.70; H149 10.15 6.50 18.31; H150 7.97 7.97 16.65; H151 6.91 8.42 18.79; H152 9.13 9.48 18.24", "the saddle": "Ge11 8.80 8.00 15.08; Ge12 11.28 8.01 15.56; Ge23 8.09 5.86 14.10; Ge24 11.91 6.08 14.10; Ge27 8.09 10.14 14.09; Ge28 11.91 9.92 14.10; Ge145 9.85 8.09 18.07; C146 10.64 6.39 18.59; H147 10.51 6.26 19.67; H148 10.11 5.58 18.08; H149 11.69 6.37 18.33; H150 8.55 8.02 16.72; H151 8.53 8.26 18.85; H152 10.64 9.37 18.33", "the path's end": "Ge11 8.69 8.00 15.29; Ge12 11.19 8.00 15.35; Ge23 8.12 5.91 14.12; Ge24 11.89 6.04 14.04; Ge27 8.12 10.09 14.13; Ge28 11.90 9.97 14.06; Ge145 12.14 7.84 17.56; C146 11.89 6.02 18.22; H147 12.23 5.94 19.25; H148 10.84 5.74 18.17; H149 12.47 5.32 17.61; H150 8.23 7.99 16.76; H151 11.46 8.85 18.48; H152 13.64 8.17 17.49"}, "run_times": ["relaxations with the learned potential PET-MAD and D3(BJ) (144 atoms): 27 s on 8 vCPUs (AMD EPYC).", "r²SCAN+rVV10 relaxation in our DFT code, with the learned potential PET-MAD choosing the steps, 5 runs (144 to 152 atoms): 70 to 649 s each on 16 vCPUs (AMD EPYC, Intel Xeon).", "r²SCAN+rVV10 single point in our DFT code, with a search for lower electronic states, 8 runs (144 to 152 atoms): 153 to 1,309 s each on 16 vCPUs (AMD EPYC, Intel Xeon).", "search for the step's paths with the learned potential PET-MAD and D3(BJ), 2 runs (152 to 166 atoms): 3,461 to 6,468 s each on 16 vCPUs (AMD EPYC, Intel Xeon).", "r²SCAN+rVV10 relaxation of a molecule in our DFT code, with the learned potential PET-MAD choosing the steps (8 atoms): 17 s on 8 vCPUs (AMD EPYC).", "r²SCAN+rVV10 single point of a molecule in our DFT code, with a search for lower electronic states (8 atoms): 17 s on 8 vCPUs (AMD EPYC).", "r²SCAN+rVV10 search for saddles and their ends in our DFT code, with the learned potential PET-MAD choosing the steps (152 atoms): 2,024 s on 16 vCPUs (AMD EPYC).", "rev-vdW-DF2 single point of a molecule in our DFT code, with a search for lower electronic states (8 atoms): 20 s on 8 vCPUs (AMD EPYC).", "RPBE single point of a molecule in our DFT code, with a search for lower electronic states (8 atoms): 12 s on 8 vCPUs (AMD EPYC).", "HSE06-D3(BJ) single point of a molecule in our DFT code, with a search for lower electronic states (8 atoms): 24 s on 8 vCPUs (AMD EPYC).", "rev-vdW-DF2 single point in our DFT code, with a search for lower electronic states (144 atoms): 159 s on 16 vCPUs (AMD EPYC).", "RPBE single point in our DFT code, with a search for lower electronic states (144 atoms): 130 s on 16 vCPUs (AMD EPYC).", "HSE06-D3(BJ) single point in our DFT code, with a search for lower electronic states (144 atoms): 44 s on one H200.", "rev-vdW-DF2 single points on 3 structures in our DFT code, with a search for lower electronic states (152 atoms): 681 s on 16 vCPUs (AMD EPYC).", "RPBE single points on 3 structures in our DFT code, with a search for lower electronic states (152 atoms): 1,010 s on 16 vCPUs (Intel Xeon).", "HSE06-D3(BJ) single points on 3 structures in our DFT code, with a search for lower electronic states (152 atoms): 132 s on one H100.", "r²SCAN+rVV10 force constants by finite differences in our DFT code, 4 runs (144 to 152 atoms): 1,263 to 6,943 s each on 16 vCPUs (AMD EPYC, Intel Xeon, Intel Xeon 6975P-C).", "r²SCAN+rVV10 force constants by finite differences in our DFT code (8 atoms): 147 s on 8 vCPUs (AMD EPYC)."]}